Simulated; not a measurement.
{"formula": "KPdUSe3", "space_group": "Cmcm", "property": "magnetic ground state among collinear orders", "method": {"name": "r²SCAN+rVV10", "program": "dft", "known_error": "On compounds of Ce, Yb and the actinides in our tests, it told rightly whether a magnet has a net moment or is an antiferromagnet in 29 of 41, and gave moments to 30 of 43 that have no magnetic order. Its competing phases and elements may have used any of our builds. Put on one zero, their energies agreed within 0.13 meV per atom in nine of ten, but about one magnetic run in fifty ended in another state."}, "notes": ["The moments are spins alone, and a site's is that within a sphere whose radius is about 0.4 of its atom's shortest bond.", "The values with spin–orbit coupling rest on a further run, with no atom moved and the spins started along c. All the others leave it out. A small change in an actinide's spin doesn't show that the coupling matters little.", "A partly filled 5f shell has several states in r²SCAN, and a calculation can end in one that is up to 0.1 eV per atom above the lowest, with another gap and another ranking of the magnetic orders.", "The moments on uranium are the spins alone, without the orbital moment, which opposes the spin and is usually as large or larger. The real moments on uranium, and their order, may be quite different, or they may vanish.", "The fillings of the 5f orbitals in these states weren't compared, so some of the difference between them may not be a coupling of the spins.", "r²SCAN puts the filled 5f levels of uranium too high and the empty ones too low, so the real gap may be much wider than r²SCAN's."], "caution": "Some of these results are doubtful; see the notes after them.", "structure": {"cell": {"a": 4.1, "b": 14.202, "c": 10.522}, "sites": [["K", "4c", 0, 0.2521, 0.25], ["Pd", "4c", 0, 0.5383, 0.25], ["U", "4a", 0, 0, 0], ["Se", "4c", 0, 0.9325, 0.25], ["Se", "8f", 0, 0.3679, 0.5472]], "relaxed_in": "r²SCAN+rVV10", "starting_structure": "a calculated one from the Open Quantum Materials Database"}, "values": {"magnetic_order": "antiferromagnetic", "kind_of_order_is_decided_in_this_method": true, "net_moment_μB_per_formula_unit": 0.0, "site_moments_μB": {"U": [1.65, -1.65]}, "with_spin_orbit": {"sizes_of_spin_moments_μB": {"U": 1.46}}, "without_it_on_the_same_k_points": {"sizes_of_spin_moments_μB": {"U": 1.65}}, "list_of_orders": [{"order": "the ground state's order (spins opposed in all of the U–U pairs at 4.03 Å, all at 5.26 Å and half at 7.52 Å)", "energy_meV_per_magnetic_atom": -47}, {"order": "spins opposed in all of the U–U pairs at 4.03 Å, half at 5.26 Å and half at 7.52 Å", "energy_meV_per_magnetic_atom": -35}, {"order": "spins opposed in all of the U–U pairs at 4.03 Å, none at 5.26 Å and half at 7.52 Å", "energy_meV_per_magnetic_atom": -22}, {"order": "spins opposed in none of the U–U pairs at 4.03 Å, none at 5.26 Å and all at 7.52 Å", "energy_meV_per_magnetic_atom": -1.0}, {"order": "parallel spins", "energy_meV_per_magnetic_atom": 0}]}, "ground_state": {"method": "r²SCAN+rVV10", "program": "dft", "energy_above_hull_meV_per_atom": 0}, "notes_on_the_results": {"notes": ["By their coarse meshes of k-points, the list's energies can be several meV off.", "Spins are opposed in all of the U–U pairs at 4.10 Å and in all at 5.26 Å. The spins form alternating (112) layers, 3.2 Å apart.", "This is the lowest state found from ten collinear starts. The list's distances and energies, per U, are from rougher runs with fewer k-points, on the structure relaxed from parallel spins. With the two compared states relaxed and with the full k-points, this state lies 64 meV per U below parallel spins. The list leaves out further states, from +10.2 up. In the list, the states at −1.0 and 0 are metals.", "The ground state's band edges weren't searched for again with spin–orbit coupling, so its gap with that may be too wide."]}}